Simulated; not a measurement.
{"formula": "NbCo2", "space_group": "Fd-3m", "property": "relaxed structure and ground state", "method": {"name": "BLYP", "program": "dft", "in_general": "The crystal is relaxed with density functional theory in a plane-wave PAW code, using BLYP, a GGA functional, with spin. DFT starts from a learned potential's guess (PET-MAD or PET-OMat) where that lies near the starting structure, and from the starting structure too where the guess goes far. A few collinear magnetic orders are tried wherever a moment survives, and the relaxation keeps the starting symmetry unless such an order lowers it. All this is at 0 K, for perfectly ordered crystals, without zero-point energy, spin–orbit coupling, a Hubbard U or long-range dispersion forces."}, "caution": "Some of these results are doubtful; see the notes after them.", "values": {"volume_Å3_per_atom": 13.19, "density_g_per_cm3": 8.84, "formation_energy_eV_per_atom": -0.133, "band_gap_eV": 0.0, "magnetic_order": "ferromagnetic", "net_spin_moment_μB_per_formula_unit": 0.37, "largest_atomic_spin_moment_μB": 0.2}, "structure": {"origin_choice": 2, "cell": {"a": 6.816}, "sites": [["Nb", "8a", 0.125, 0.125, 0.125], ["Co", "16d", 0.5, 0.5, 0.5]], "relaxed_in": "BLYP", "starting_structure": "a measured one from the Crystallography Open Database", "before_relaxation": {"space_group": "Fd-3m", "origin_choice": 2, "cell": {"a": 6.774}, "sites": [["Nb", "8a", 0.125, 0.125, 0.125], ["Co", "16d", 0.5, 0.5, 0.5]]}}, "measured": ["Measured at an unlisted temperature: a = 6.774 Å (Pargeter and Hume-Rothery, Journal of the Less-Common Metals 12, 366, 1967; COD 1525052). The relaxed volume is 1.9% larger."], "notes_on_the_results": {"notes": ["Relaxed NbCo₂: space group Fd-3m, 6 atoms in the primitive cell, 13.19 Å³ per atom, 8.84 g/cm³", "Neighbours: Nb has 12 Co at 2.83 Å and 4 Nb at 2.95 Å. Co has 6 Co at 2.41 Å and 6 Nb at 2.83 Å [icosahedron].", "Formation energy: −0.133 eV per atom, from bcc Nb (space group Im-3m) and ferromagnetic hcp Co (space group P6_3/mmc).", "Magnetism: undecided, since the lowest states are too close to rank with confidence. One has no moments, and the results here are for another, which is ferromagnetic, with a net moment of 0.37 μB per formula unit (μ₀M = 0.108 T). The moments within atomic spheres, whose radii are about 0.4 of each atom's shortest bond and so grow with it, are Co 0.20 μB. DFT often gives a metal weak moments that the real one lacks, so these may not be real.", "This is the lowest state found from six collinear starts. With the full k-points, and relaxed only where that promised a gain, the best other state, which has no moments, lies 0.3 meV per Co higher.", "Band gap (BLYP): none, so it is a metal. The density of states at the Fermi level, averaged over about 0.1 eV, is 1.71 per eV per atom. Its spin polarisation is 7%, in favour of the minority spin."]}, "run_times": {"this_calculation": ["BLYP single point, 10 runs: from 3 s (6 atoms, 5×5×5 k-mesh, spin-polarised) to 44 s (12 atoms, 216 k-points, spin-polarised, light settings) on 4 vCPUs, summing to 2.7 min.", "BLYP relaxation, 2 runs (6 atoms, 8×8×8 k-mesh, spin-polarised): 17 s (8 steps) and 20 s (5 steps) on 4 vCPUs (AMD EPYC).", "BLYP single point with band energies (6 atoms, 10×10×10 k-mesh, bands at 108 k-points, spin-polarised): 21 s on 4 vCPUs (AMD EPYC).", "Together these used 15 vCPU-minutes."]}}